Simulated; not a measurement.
{"formula": "AgSn2Se4", "space_group": "I-4", "property": "Mössbauer parameters", "of": {"nucleus": "119Sn"}, "method": {"name": "r²SCAN+rVV10", "program": "dft", "known_error": "In our tests its isomer shifts missed 27 measured ones by 0.12 mm/s on average, and its splittings were typically a quarter off, and too large for tin(II)."}, "notes": ["The parameters are for atoms at rest. Velocities are for the γ ray of 23.87 keV. The splitting has the sign of eQVzz, for the excited level's tabulated quadrupole moment Q of −132 mb (Stone, IAEA, INDC(NDS)-0833, 2021). A site's number counts its element's sites in the structure's order.", "The isomer shift is against CaSnO₃ or SnO₂, from the density at the nucleus by a straight line that is fitted to the measured shifts of 27 sites. How well it ranks similar crystals hasn't been tested.", "Spin–orbit coupling is left out, which can move the gradients at and beside Sn. In our tests it moved some heavy elements' by next to nothing, and Bi's in Bi₂Se₃ by over half."], "structure": {"cell": {"a": 5.789, "c": 11.69}, "sites": [["Ag", "2a", 0, 0, 0], ["Sn", "2b", 0, 0, 0.5], ["Sn", "2c", 0, 0.5, 0.25], ["Se", "8g", 0.2, 0.2845, 0.6347]], "relaxed_in": "r²SCAN+rVV10", "starting_structure": "a calculated one from the Alexandria database"}, "values": {"sites": {"Sn1": {"isomer_shift_mm_per_s": 1.66, "quadrupole_splitting_mm_per_s": 0.14, "Vzz_1e21_V_per_m2": -1.71, "asymmetry": 0, "Vzz_axis": "along c"}, "Sn2": {"isomer_shift_mm_per_s": 2.97, "quadrupole_splitting_mm_per_s": -0.1, "Vzz_1e21_V_per_m2": 1.19, "asymmetry": 0, "Vzz_axis": "along c"}}, "mean_isomer_shift_mm_per_s": 2.32}, "ground_state": {"method": "r²SCAN+rVV10", "program": "dft", "energy_above_hull_meV_per_atom": 108, "magnetic_order": "none"}, "notes_on_the_results": {"notes": ["By Löwdin's projections, Sn1's valence shell holds 1.29 s and 2.08 p electrons, of which the p orbital along the axis of Vzz holds 0.69 electrons, and the two across it 0.69 each on average; Sn2's valence shell holds 1.68 s and 1.87 p electrons, of which the p orbital along the axis of Vzz holds 0.63 electrons, and the two across it 0.62 each on average. These counts move charge from anions to cations, so they compare only between sites with like neighbours, and to about 0.03 electron. In our tests an imbalance of under 0.2 electron followed the gradient poorly. In a few test crystals an s electron was worth about +3.6 mm/s of shift, and a p electron −0.4."]}, "run_times": {"this_property": ["r²SCAN+rVV10 single point with electric field gradients, 2 runs (7 atoms): 16 s (972 k-points) and 24 s (2,000 k-points) on 16 vCPUs (AMD EPYC).", "r²SCAN+rVV10 single point (7 atoms, 432 k-points): 53 s on 4 vCPUs (Intel Xeon).", "Together these used 14 vCPU-minutes."]}}